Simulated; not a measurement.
{"formula": "Co2FeF8", "space_group": "Fmm2", "property": "lattice thermal conductivity", "of": {"temperature_K": 300}, "method": {"name": "harmonic phonons by finite displacements in r²SCAN+U", "program": "Our DFT code for the forces and phonopy 4.13 for the interpolation, with our own scripts for the force constants and sums", "known_error": "In our tests of r²SCAN, 11 of 136 crystals with a measured structure had an imaginary mode, and in 7 crystals whose lowest mode was at 20i to 73i cm⁻¹, VASP's lay within 9 cm⁻¹ of it."}, "notes": ["Its magnetic state has less symmetry than its space group, as has any distortion that comes with it, which can split modes, and where it makes two kinds of one named point, the softer is listed.", "Wavevectors q are in the reciprocal axes of the conventional cell.", "The remaining notes are on the crystal's structure and ground state.", "In our tests on five chlorides and bromides, the gap in r²SCAN with a U was up to 1.5 eV too narrow. We have tested no fluoride, whose gap may be several eV too narrow.", "r²SCAN+U can choose the wrong magnetic order, or give one to a crystal that really has none.", "With a U, an order of the d orbitals can distort a crystal far more than it really does."], "caution": "Some of these results are doubtful; see the notes after them.", "values": {"conductivity_W_per_m_K": null}, "structure": {"cell": {"a": 6.49, "b": 6.65, "c": 11.134}, "sites": [["Co", "4a", 0, 0, 0], ["Co", "4a", 0, 0, 0.3407], ["Fe", "4a", 0, 0, 0.6459], ["F", "8c", 0, 0.2098, 0.1235], ["F", "8c", 0, 0.2122, 0.8904], ["F", "8d", 0.1998, 0, 0.5039], ["F", "8d", 0.2332, 0, 0.7466]], "relaxed_in": "r²SCAN+U (U = 2.3 eV on Co and 2.5 eV on Fe)", "starting_structure": "a calculated one from the Open Quantum Materials Database"}, "ground_state": {"method": "r²SCAN+U", "program": "our DFT code", "energy_above_hull_meV_per_atom": 62, "magnetic_order": "antiferromagnetic"}, "notes_on_the_results": {"notes": ["No conductivity was calculated, since the Boltzmann equation needs every phonon to be real.", "There are imaginary modes at 1 of the 6 wavevectors that were calculated. The lowest calculated mode is 53i cm⁻¹ at the zone-boundary point q = (1, 0, 0). It has 73% of its kinetic energy on F and 27% on Co. F moves furthest. So the crystal would distort at 0 K, unless zero-point motion prevents it. Heat can make such a structure stable, which harmonic phonons can't show.", "Its d or f orbitals are ordered, and how its modes split depends on which of their states the search found.", "The remaining notes are on the crystal's structure and ground state.", "The crystal's relaxation began in space group I-4 with 11 atoms in the primitive cell, and didn't keep that symmetry."]}, "run_times": {"this_property": ["Our DFT code, r²SCAN+U single point, 167 runs (spin-polarised): from 23 s (22 atoms, 128 k-points) to 4.0 min (44 atoms, 64 k-points) on 16 vCPUs, summing to 5.0 h.", "Our DFT code, PBEsol+U single point, 4 runs (22 atoms, spin-polarised): from 11 s (24 k-points, light settings) to 28 s (36 k-points) on 4 vCPUs (Intel Xeon), summing to 73 s.", "Our DFT code, PBEsol+U single point (22 atoms, 192 k-points, spin-polarised): 43 s on 16 vCPUs (Intel Xeon).", "Our DFT code, PBEsol+U search for the lowest filling of the orbitals, 2 runs (22 atoms, 16 k-points, spin-polarised, light settings): 23 s to 5.3 min each on 4 vCPUs (Intel Xeon).", "Our DFT code, PBEsol+U relaxation, 2 runs (22 atoms, spin-polarised): 28 s (180 k-points, 2 steps) and 33 s (96 k-points, 10 steps) on 16 vCPUs.", "Our DFT code, PBEsol+U single point with band energies, 2 runs (22 atoms, 180 k-points, spin-polarised): 52 s (bands at 32 k-points) and 55 s (bands at 169 k-points) on 16 vCPUs (Intel Xeon).", "Our DFT code, PBEsol+U DFPT permittivity and Born charges with their ground state (22 atoms, 100 k-points, 400-point k-mesh for the field's response in a reduced basis, spin-polarised): 5.3 min on 32 vCPUs (Intel Xeon).", "phonopy, phonon spectrum and thermal properties from given force constants (11 atoms): 21 s on 4 vCPUs (Intel Xeon).", "phonopy, phonon density of states from given force constants (11 atoms): 4 s on 4 vCPUs (AMD EPYC).", "Together these used 84 vCPU-hours."]}}